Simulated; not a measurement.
{"formula": "Na2GdIO6", "space_group": "P2_1/c", "property": "relaxed structure and formation energy", "method": {"name": "r²SCAN", "program": "dft", "known_error": "On oxides and halides in our tests, it missed measured formation enthalpies by 0.07 eV per atom and volumes by 1% on average. Its competing phases and elements may have used any of our builds. Put on one zero, their energies agreed within 0.13 meV per atom in nine of ten, but about one magnetic run in fifty ended in another state."}, "notes": ["A learned potential took the relaxation's first steps, and DFT finished it. No distortion of lower symmetry was looked for, except any that an order of spins or orbitals brings, so the crystal may be unstable against one.", "The values with spin–orbit coupling rest on a further run, with no atom moved and the spins started along c. All the others leave it out.", "The hull is built from a list of measured and predicted phases of these elements, in the same method. Most of those were relaxed by a learned potential and then loosely by DFT, which in a few left the potential's cell as it was.", "A label such as O1 counts that element's sites, in the structure's order.", "Our list of phases has no other structure of this formula, so none was compared.", "The gap in r²SCAN is typically 20 to 30% too narrow, by our tests.", "r²SCAN can choose the wrong magnetic order, or give one to a crystal that really has none."], "caution": "Some of these results are doubtful; see the notes after them.", "values": {"formation_energy_eV_per_atom": -1.801, "energy_above_hull_meV_per_atom": 0, "cohesive_energy_eV_per_atom": 4.25, "band_gap_eV": 3.36, "gap_is_direct": false, "least_direct_gap_eV": 3.5, "density_g_per_cm3": 5.5, "volume_Å3_per_atom": 12.86, "magnetic_order": "antiferromagnetic", "kind_of_order_is_decided_in_this_method": false, "net_moment_μB_per_formula_unit": 0.0, "formation_energy_with_spin_orbit_eV_per_atom": -1.792, "band_gap_with_spin_orbit_eV": 3.35, "dimensions_of_bonding": 3, "is_polar": false, "nearest_neighbours_Å": {"I–O": 1.88, "Gd–O": 2.26, "Na–O": 2.38}, "neighbours": {"Na": "8 O at 2.38 to 2.86 Å [2 more O at 3.30 to 3.34 Å]", "Gd": "6 O (2 at 2.26, 2 at 2.28 and 2 at 2.29 Å) [GdO₆ octahedron]", "I": "6 O at 1.88 Å [IO₆ octahedron]", "O1": "1 I at 1.88 Å, 1 Gd at 2.28 Å and 2 Na at 2.38 and 2.52 Å", "O2": "1 I at 1.88 Å, 1 Gd at 2.26 Å and 3 Na (1 at 2.40, 1 at 2.73 and 1 at 2.82 Å)", "O3": "1 I at 1.88 Å, 1 Gd at 2.29 Å and 3 Na (1 at 2.40, 1 at 2.71 and 1 at 2.86 Å)"}, "shortest_distances_of_other_pairs_Å": {"Na–Gd": 3.31, "Na–Na": 3.93}, "lowest_mixture_of_other_formulas": [{"formula": "Gd3IO8", "space_group": "Cmcm", "share_of_atoms": 0.4, "formation_energy_eV_per_atom": -2.573, "structure_is_by_analogy": true}, {"formula": "Na5IO6", "space_group": "C2/m", "share_of_atoms": 0.4, "formation_energy_eV_per_atom": -1.462, "structure_is_from": "the Materials Project"}, {"formula": "NaIO3", "space_group": "Pnma", "share_of_atoms": 0.167, "formation_energy_eV_per_atom": -0.956, "structure_is_from": "the Materials Project"}, {"formula": "O2", "space_group": "C2/m", "share_of_atoms": 0.033, "formation_energy_eV_per_atom": -0.028, "structure_is_from": "the Materials Project"}], "energy_above_that_mixture_meV_per_atom": -27}, "structure": {"cell": {"a": 5.602, "b": 5.728, "c": 9.764, "beta": 124.84}, "sites": [["Na", "4e", 0.2578, 0.0396, 0.7486], ["Gd", "2a", 0, 0, 0], ["I", "2d", 0.5, 0, 0.5], ["O", "4e", 0.1829, 0.0329, 0.276], ["O", "4e", 0.2731, 0.6818, 0.0446], ["O", "4e", 0.3787, 0.2295, 0.0532]], "relaxed_in": "r²SCAN", "before_relaxation": {"source": "a guess, made by putting other elements into another crystal's structure, and relaxing or resizing it with learned potentials", "space_group": "P2_1/c", "cell": {"a": 5.6, "b": 5.707, "c": 9.749, "beta": 124.89}, "sites": [["Na", "4e", 0.2574, 0.0367, 0.7481], ["Gd", "2a", 0, 0, 0], ["I", "2d", 0.5, 0, 0.5], ["O", "4e", 0.1816, 0.0324, 0.2763], ["O", "4e", 0.2753, 0.6828, 0.0456], ["O", "4e", 0.3791, 0.2298, 0.0538]]}}, "notes_on_the_results": {"notes": ["The lowest orders that were compared lie within 1 meV per magnetic atom of each other, so in this method the crystal would order only below about 10 K, if at all, unless other pairs of spins couple more strongly.", "Through its 8 O, Na shares faces with 1 Gd and 1 I, edges with 4 Na, 2 Gd and 2 I, and corners with 6 Na, 1 Gd and 1 I. Through its 6 O, Gd shares faces with 2 Na, edges with 4 Na, and corners with 2 Na and 6 I. Through its 6 O, I shares faces with 2 Na, edges with 4 Na, and corners with 2 Na and 6 Gd.", "The formation energy is relative to bcc Na, ferromagnetic hcp Gd, solid I₂ and O₂ molecules.", "The relaxed crystal is itself among the listed phases, one built by analogy with a form of Na₂YIO₆.", "The magnetic order is undecided, since the lowest states are too close to rank with confidence.", "The gap depends on the order: in r²SCAN and on the same k-points, another state, with a net moment of 7.0 μB per formula unit, has a gap that is 0.16 eV narrower.", "The band gap is indirect, from the zone-boundary point k = (0, 0.5, 0.5) to the zone-boundary point k = (0.5, 0.5, −0.5). The least direct gap lies at Γ. Here k is in the reciprocal axes of the conventional cell."]}, "run_times": {"relaxation_and_ground_state": ["The learned potential PET-OMat, first guess at the structure, which DFT may not use (20 atoms): 11 s on 4 vCPUs (AMD EPYC).", "r²SCAN single point, 4 runs (20 atoms, spin-polarised): from 28 s (36 k-points, light settings) to 36 s (32 k-points, light settings) on 4 vCPUs (Intel Xeon), summing to 2.2 min.", "r²SCAN single point, 9 runs (spin-polarised): from 7 s (40 atoms, 16 k-points, light settings) to 34 s (20 atoms, 150 k-points) on 16 vCPUs, summing to 3.0 min.", "r²SCAN relaxation (20 atoms, 36 k-points, spin-polarised, 5 steps): 19 s on 16 vCPUs (Intel Xeon).", "r²SCAN single point with band energies, 3 runs (20 atoms, spin-polarised): from 8 s (24 k-points, bands at 11 k-points) to 77 s (150 k-points, bands at 147 k-points) on 16 vCPUs, summing to 1.8 min.", "r²SCAN+SOC single point with band energies (20 atoms, 24 k-points, bands at 11 k-points): 33 s on 16 vCPUs (Intel Xeon).", "Together these used 1.7 vCPU-hours."]}}